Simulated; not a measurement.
{"formula": "K2ZnSb(SH)S3", "space_group": "P-1", "property": "large polarons", "method": {"name": "r²SCAN, by Fröhlich's model and Feynman's solution of it, from the band masses, the Born charges and the vibrations at Γ", "program": "dft", "known_error": "In our tests on six simple semiconductors and halides, the electrons' coupling lay within 20% of the value that follows from measurements in five (listed by Devreese, arXiv:cond-mat/0004497) and was half of it in CuCl (whose measured phonon we took from memory), and holes, edges of d or f bands and compounds of Pb, Bi or Po weren't tested."}, "notes": ["Spin–orbit coupling is left out. Where an edge is made of the levels of Sb, other than s levels, it can change that carrier's mass severalfold, and the other values change with the mass.", "Masses are in electron masses, at the polar phonons' energy from each band edge, and α is the Fröhlich coupling. The model leaves out short-range forces, which can trap a carrier whatever its α.", "Here k is in the reciprocal vectors of the cell that is given.", "The remaining notes are on the crystal's structure and ground state.", "The gap in r²SCAN is typically 20 to 30% too narrow, by our tests."], "values": {"electron_frohlich_coupling": 2.5, "electron_polaron_binding_meV": 69, "electron_polaron_mass_m_e": 1.3, "hole_frohlich_coupling": 3.81, "hole_polaron_binding_meV": 107, "hole_polaron_mass_m_e": 5.1, "mean_longitudinal_polar_phonon_meV": 27}, "structure": {"cell": {"a": 7.101, "b": 7.383, "c": 8.703, "alpha": 78.2, "beta": 89.04, "gamma": 86.51}, "sites": [["K", "2i", 0.205, 0.154, 0.0563], ["K", "2i", 0.268, 0.8866, 0.5828], ["Zn", "2i", 0.2617, 0.6241, 0.2147], ["Sb", "2i", 0.2523, 0.395, 0.6188], ["H", "2i", 0.4009, 0.6319, 0.9069], ["S", "2i", 0.0062, 0.8049, 0.2948], ["S", "2i", 0.2192, 0.6129, 0.9501], ["S", "2i", 0.3041, 0.3216, 0.3589], ["S", "2i", 0.4956, 0.1804, 0.7573]], "relaxed_in": "r²SCAN", "starting_structure": "a calculated one from the Open Quantum Materials Database"}, "ground_state": {"method": "r²SCAN", "program": "dft", "energy_above_hull_meV_per_atom": 0, "magnetic_order": "none"}, "notes_on_the_results": {"notes": ["ε∞ is 4.14 and ε₀ is 8.18, and 1/ε∞ − 1/ε₀, as a mean over directions, is 0.119. The longitudinal polar modes that screen most lie between 13 and 43 meV. One mean stands for them only roughly.", "Electrons, at the zone-boundary point k = (0, 0.5, 0): the conductivity mass is 0.72, and α uses ⟨√m⟩² = 0.82. Summed over the polar modes, α is 2.50, and with a mean phonon of 27 meV the length √(ħ/2mω) is 13.2 Å. The polaron is bound by 69.3 meV, and its mass is 1.3. With the band's anisotropy, the coupling is taken to add to the polaron's mass as α = 2.92 would in a round band. By direction and band, the masses run from about 0.39 to 2.0 or more, so one mass stands for them only roughly. Another valley at a point near k = (0.37, 0.12, 0.08), 0.08 eV further from the gap, is left out.", "Holes, at a point near k = (0.02, 0.17, 0.34): the conductivity mass is 1.6, and α uses ⟨√m⟩² = 1.9. Summed over the polar modes, α is 3.81, and with a mean phonon of 27 meV the length √(ħ/2mω) is 8.7 Å. The polaron is bound by 107 meV, and its mass is 5.1. With the band's anisotropy, the coupling is taken to add to the polaron's mass as α = 4.63 would in a round band. By direction and band, the masses run from about 0.77 to 4.4 or more, so one mass stands for them only roughly."]}, "run_times": {"this_property": ["r²SCAN DFPT Γ-point phonons, permittivity and Born charges with their ground state (18 atoms, 24 k-points, further k-points of its own for the field's response): 75 s on 16 vCPUs (AMD EPYC).", "r²SCAN single point with band energies, 5 runs (18 atoms, 24 k-points): from 8 s (bands at 15 k-points) to 24 s (bands at 392 k-points) on 16 vCPUs, summing to 86 s.", "Together these used 43 vCPU-minutes."]}}